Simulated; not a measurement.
{"step": "CH3N(CH)NH2* → CH3NCH* + NH2*", "face": "Ni(111)", "about": "Part of a network of reactions for the thermal atomic layer deposition of Ni on itself. The slab was cut from the crystal at rev-vdW-DF2's lattice (a = 3.497 Å), and is 6.1 Å thick, with its lowest 50% of atoms held. It's a magnet in rev-vdW-DF2, with up to 0.7 μB on an atom, and the learned potentials that proposed its structures take no spin. In rev-vdW-DF2's tests of this slab with Cl, CO and an adatom, a finer k-mesh than the energies' moved an energy of adsorption by up to 0.01 eV (0.8%), a wider cell (where the site was the same) by 0.007 eV (0.4%), and more held layers by 0.01 eV (0.6%), where the percentages are of those energies' mean size. r²SCAN+rVV10 makes the clean slab a stronger magnet than rev-vdW-DF2 does (0.81 μB an atom against 0.65), and can stand apart on it: counted from CH₄ and H₂, it puts a C atom 0.48 eV higher, against at most 0.13 on the pure metals without spin.", "method": "Plane-wave PAW DFT in our DFT code. rev-vdW-DF2 made the structures and vibrations, from starts that learned potentials proposed, and r²SCAN+rVV10, optB88-vdW and RPBE are single points on those structures. optB88-vdW is close kin to rev-vdW-DF2, so their agreement shows little, and RPBE has no dispersion, so it binds large fragments too weakly. A star marks what is adsorbed. Each fragment is alone in its cell on a clean face, where a film that grows is crowded and rough. Energies are electronic, with no zero-point energy unless they say so. The slab is Ni64, with its lowest 32 atoms held, in a cell of 0.85 nm² by 22.5 Å, with a dipole correction. Its k-mesh is 2×2 shifted for structures and 3×3 shifted for energies, which are extrapolated from a Gaussian smearing of 0.2 eV. Each energy had a search for lower electronic states. rev-vdW-DF2's also tested for a magnet, and the other methods have spin only where it found one. Wavenumbers are with the slab held still, so by the reduced mass the stretch of a bond to one of its atoms is too low, by up to about half where that atom is much the lighter. Reactants and products are each at their lowest found, and apart, from runs that aren't among those timed here. Atoms count as bonded within 1.22 times the sum of their covalent radii plus 0.1 Å, and hollows of different stacking aren't told apart.", "search": "The learned potential PET-MAD began 18 scans and 40 guesses with the bonds half made, and refined the lowest, which it also tried at 24 other places. Another learned potential climbed from 32 copies of the lowest tops. DFT tried 1 of the lowest paths, and a lower one may exist. Moves between sites and conformers are taken to be faster than the step. One calculator jumped between all these structures, which is the likely cause of any warning on its trajectory's energy.", "known_errors": ["Against 15 barriers of small molecules on Ru, Rh, Ir and NiAl, derived from measurements (three are those of functionals that match molecular beams, one of them RPBE), the mean absolute error was 0.41 eV (46% of the mean size) in rev-vdW-DF2, 0.50 (55%) in r²SCAN+rVV10, 0.35 (39%) in optB88-vdW and 0.16 (18%) in RPBE. On average rev-vdW-DF2 put the 7 from the gas 0.56 eV (77%) too low, the 5 splittings on the surface 0.29 eV (31%) too low and the 3 recombinations 0.28 eV (22%) too high. In rev-vdW-DF2, 29 differences between them of over 0.2 eV (0.87 on average) were 58% off, and 86% had the right sign. So rev-vdW-DF2 missed our pass mark (0.2 eV and 25%, with differences under 50% off and 85% right in sign). RPBE met it. Trends between faces are barely tested. No measured case had a halogen, a precursor or a large ligand, or was on Mo or a silicide.", "A random 162 steps were searched again on PET-MAD alone, about three times as hard and from another seed. In rev-vdW-DF2 its top was over 0.1 eV lower (about 14% of a typical barrier) in 24, and that much higher in 11. Only 10 of the lower ones were converged saddles that lead to the products, and those were at most 0.5 eV lower.", "As a test of the program alone, VASP made r²SCAN+rVV10 single points on the same structures for 1099 steps of smaller fragments without spin. Its barriers differed from our DFT code's by a mean 0.004 eV (0.6% of their mean size), and by at most 0.03."], "outcome": "The top is a saddle that was converged on DFT's forces, with a negative curvature along its mode. DFT relaxations from its two sides gave the structures before and after it. Those could stop at 0.05 eV/Å, so either may be a shelf and no true minimum.", "top_above_the_reactants_eV": {"rev-vdW-DF2": 0.33, "r²SCAN+rVV10": 0.26, "optB88-vdW": 0.3, "RPBE": 0.52, "range": "0.26 eV, 74% of their mean size (0.07 eV without RPBE)"}, "reaction_energy_eV": {"rev-vdW-DF2": -1.4, "r²SCAN+rVV10": -1.59, "optB88-vdW": -1.41, "RPBE": -1.19, "range": "0.40 eV, 29% of their mean size (0.19 eV without RPBE)", "signs": "agree"}, "rates": {"about": "By transition-state theory, at kT/h over the highest in free energy of the top and the two sides, with no tunnelling, diffusion or count of equivalent paths. Where two fragments meet, a constant is per site, and is to be multiplied by both coverages. The adsorbate's atoms vibrate harmonically on a rigid slab, with imaginary modes and those under 50 cm⁻¹ raised to that, which understates the entropy of what is loosely bound.", "°C": [200, 300, 400], "forward": {"rev-vdW-DF2_zero_point_change_to_the_top_eV": -0.1, "rev-vdW-DF2_prefactor_over_the_top_at_300_°C_per_s": "1.9e+12", "log10_rate_constant_per_s": {"rev-vdW-DF2": [9.8, 10.3, 10.6], "r²SCAN+rVV10": [10.5, 10.8, 11.1], "optB88-vdW": [10.1, 10.6, 10.9], "RPBE": [7.7, 8.6, 9.2], "range": [2.8, 2.2, 1.9], "range_without_RPBE": [0.7, 0.5, 0.5]}}, "backward": {"rev-vdW-DF2_zero_point_change_to_the_top_eV": -0.01, "rev-vdW-DF2_prefactor_over_the_top_at_300_°C_per_s": "2.2e+12", "log10_rate_constant_per_s": {"rev-vdW-DF2": [-5.9, -2.7, -0.5], "r²SCAN+rVV10": [-7.2, -3.8, -1.4], "optB88-vdW": [-5.6, -2.5, -0.3], "RPBE": [-5.8, -2.6, -0.4], "range": [1.6, 1.3, 1.1], "range_without_RPBE": [1.6, 1.3, 1.1]}}}, "in_rev-vdW-DF2": {"apart": {"CH3N(CH)NH2*": "C to 2 Ni; N to 1 Ni", "CH3NCH*": "C to 2 Ni; N to 2 Ni", "NH2*": "N to 2 Ni"}, "along_the_path": {"before": {"eV_against_the_top_on_the_structures_mesh": -0.29, "parting_N3–N8_Å": 1.47, "bonded": "C to 3 Ni; N to 1 Ni (×2)"}, "top": {"eV_against_the_top_on_the_structures_mesh": 0.0, "parting_N3–N8_Å": 1.87, "bonded": "C to 2 Ni; N to 1 Ni (×2)"}, "after": {"eV_against_the_top_on_the_structures_mesh": -1.67, "parting_N3–N8_Å": 4.36, "bonded": "C to 2 Ni; N to 2 Ni (×2)"}}, "at_the_top": {"bonds_to_the_slab_Å": {"C1–Ni(s)": [1.92, 1.95], "N3–Ni(s)": [1.91], "N8–Ni(s)": [1.9]}, "own_bonds_Å": {"C1–N3": 1.39, "N3–C4": 1.47}, "bader_charge_e": -0.41, "bader_charges_e": {"C1": 0.07, "N3": -0.83, "C4": 0.32, "N8": -0.8}, "work_function_eV": {"clean": 5.33, "with_it": 3.92}, "d_band_centre_of_the_bonded_atoms_when_clean_eV": -1.46, "moment_of_the_cell_μB": {"clean": 41.45, "with_it": 40.53}, "largest_move_of_a_slab_atom_Å": 0.15, "wavenumbers_cm-1": "436i 126 134 169 222 257 288 386 433 448 555 594 626 810 861 880 1065 1086 1137 1197 1377 1418 1433 1444 2894 2917 2996 3027 3272 3395", "structure_Å": "C1 0.00 0.00 1.53; H2 -0.08 0.69 2.40; N3 0.11 -1.35 1.85; C4 -0.51 -1.85 3.08; H5 -0.14 -1.29 3.95; H6 -1.60 -1.72 3.00; H7 -0.29 -2.92 3.19; N8 1.92 -1.78 1.98; H9 1.96 -2.65 2.54; H10 2.28 -1.00 2.54; Ni(s) -1.31 0.26 0.11; Ni(s) 1.14 0.36 0.04; Ni(s) -0.13 -1.95 0.05; Ni(s) 2.40 -1.88 0.14"}}, "run_times": ["a search for a fragment's poses with the learned potential PET-MAD (74 atoms): 556 s on 16 vCPUs (Intel Xeon).", "a search for a step's saddles with the learned potential PET-MAD (74 atoms): 993 s on 16 vCPUs (AMD EPYC).", "rev-vdW-DF2 search for a saddle and its ends in our DFT code, with the learned potential PET-MAD choosing the steps (74 atoms): 795 s on 16 vCPUs (Intel Xeon).", "rev-vdW-DF2 relaxation of a slab in our DFT code (64 atoms): 78 s on 16 vCPUs (AMD EPYC).", "rev-vdW-DF2 single point on a slab in our DFT code, with a search for lower electronic states, 3 runs (64 to 74 atoms): 145 to 176 s each on 16 vCPUs (AMD EPYC, Intel Xeon).", "r²SCAN+rVV10 single point on a slab in our DFT code, with a search for lower electronic states, 2 runs (64 to 74 atoms): 377 to 550 s each on 16 vCPUs (AMD EPYC, Intel Xeon).", "optB88-vdW single point on a slab in our DFT code, with a search for lower electronic states, 2 runs (64 to 74 atoms): 158 to 212 s each on 16 vCPUs (AMD EPYC).", "RPBE single point on a slab in our DFT code, with a search for lower electronic states, 2 runs (64 to 74 atoms): 121 to 316 s each on 16 vCPUs (AMD EPYC, Intel Xeon).", "searches for saddles and their ends with a learned potential, and not DFT (74 atoms): 18 s on one shared H100.", "rev-vdW-DF2 force constants of an adsorbate by finite differences in our DFT code, 2 runs (74 atoms): 646 to 655 s each on 16 vCPUs (AMD EPYC)."]}